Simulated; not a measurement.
{"material": "amorphous SiO₂/largely crystalline HfO₂ with an oxide layer of 75% B and 25% Ba", "family": "dipole layers between amorphous silica and largely crystalline hafnia", "design": {"dopant": "B", "codopant": "Ba", "share": 25}, "added_cations_1e14_per_cm2": {"B": 5.44, "Ba": 1.81}, "method": "Learned potentials made this structure. NEP89 quenched the two films, and PET-MAD relaxed them, and then, with every mass set to 25 u, melted the middle of the stack at 5000 K, held it at 3200 K for 4.5 ps, cooled it to 1400 K in 9 ps and then to 100 K, and relaxed it. r²SCAN at 500 eV (PAW, Γ point, dipole correction) then relaxed it for up to 12 steps, towards 0.12 eV/Å. Atoms tagged 0 stayed where the potentials put them, and those tagged 2 moved as one body. The undoped stacks' and crystalline oxides' values were calculated beforehand in the DFT code, with the same PAW files. A threshold shift is the vacuum step of a blank, which is the same stack with a layer of HfO₂, less this stack's.", "check_against_measurements": "This method missed its check: for six elements, differences between mean shifts were 0.32 V off, where 0.25 was allowed and predicting no change gives 0.44. That supports a large change's direction, and not its size. The other quantities are unchecked. No measured shift was compared for B. No measured shift was compared for Ba.", "limits": "There is no silicon channel, gate metal or fixed charge, and the layer was put at the interface by hand. The potentials have no explicit long-range electrostatics. PET-MAD's energies favour large dipoles more than r²SCAN's do, so it probably exaggerates differences between layers. The slab's free faces can set its gap. The melt's height is fixed by an assumed volume for each oxide, which the added thickness mostly repeats.", "note": "This is one small glass. Its step scatters from glass to glass by 0.6 to 1.2 V, depending on the layer, so only the mean of many is a prediction. A state's shares are as the DFT code divides it among the atoms, and another division would give other shares.", "zero_of_the_shifts": "The blank only adds HfO₂ to HfO₂, which should shift nothing, yet its vacuum step lies 0.26 ± 0.05 V from that of the stack with no layer, for an unknown cause. So the zero of these shifts is unsure by about that much, and those from the blank were mostly more negative than the measured ones.", "threshold_shift_of_all_cells_V": {"mean": -0.662, "standard_error": 0.083, "cells": 128, "mean_from_the_stack_with_no_layer": -0.397}, "r2SCAN": {"vacuum_step_hafnia_less_silica_eV": -1.062, "slab_gap_eV": 4.193, "highest_filled_state_shares": {"Si": 0.0, "O": 0.95, "Hf": 0.02, "B": 0.02, "Ba": 0.01}, "lowest_empty_state_shares": {"Si": 0.0, "O": 0.4, "Hf": 0.6, "B": 0.0, "Ba": 0.0}, "threshold_shift_V": -0.464, "largest_force_left_eV_per_angstrom": 1.117, "dopants": {"B": {"effective_coordination_number": 2.98, "oxygen_bond_angstrom": 1.378, "share_of_its_oxygens_on_Si": 0.31, "share_of_its_oxygens_on_Hf": 0.5}, "Ba": {"effective_coordination_number": 5.18, "oxygen_bond_angstrom": 2.776, "share_of_its_oxygens_on_Si": 0.3, "share_of_its_oxygens_on_Hf": 0.5}}, "Si_O_Si_bridges": 46, "oxygens_on_one_Si": 5, "O_O_bonds": 0}, "structure_from_the_learned_potentials": {"cell_angstrom": [10.5, 10.5, 29.0], "elements": "Si Si O O Si O Si O Si Si O O O O O O Si O O Si O O Si O O O O O Si O O O O Si O O Si Si O O Si O Si Si O O Si Si O O O O O O Si O O O O O O O Si O O Si O Si Si O O Si O O O Hf Hf O Hf Hf O Hf Hf O O O O O O Hf O O O O O O O O O Hf Hf O O O Hf Hf O O O Hf O O O O Hf O Hf O O Hf Hf O Hf Hf Hf Hf O O O O O Hf O Hf O O O O O Hf O O O Hf O O O B O B B O O O O Ba B O B B O O Ba", "tags": "1010111100011110001000011011000000011001111000111010100111000110000100011122122211121221221112212221211211121222212111221211212111222211212111221111111111111111111", "positions_angstrom": [[10.376, 3.758, 11.9], [3.743, 7.962, 6.181], [7.706, 10.071, 12.51], [6.683, 7.696, 8.076], [9.471, 6.597, 12.046], [1.245, 7.905, 9.476], [6.262, 9.605, 12.045], [2.718, 5.627, 9.26], [7.82, 4.75, 7.234], [2.595, 2.684, 7.51], [5.491, 1.182, 6.347], [2.528, 0.828, 12.501], [5.532, 5.24, 12.504], [5.126, 0.139, 12.788], [5.99, 9.798, 10.434], [7.615, 5.301, 8.752], [2.109, 6.927, 8.49], [10.08, 1.79, 8.347], [6.173, 6.716, 10.477], [6.416, 6.373, 8.96], [4.412, 10.348, 8.309], [3.906, 3.559, 7.83], [4.159, 0.345, 6.773], [8.398, 1.41, 10.852], [5.915, 8.062, 12.565], [9.396, 4.462, 7.071], [4.391, 2.753, 12.665], [4.272, 1.211, 10.545], [6.806, 7.455, 6.464], [1.114, 6.364, 7.358], [6.284, 1.548, 8.844], [2.072, 2.208, 8.947], [2.573, 7.153, 5.329], [4.028, 4.717, 8.951], [5.128, 5.672, 8.298], [0.206, 3.539, 10.323], [10.123, 8.167, 9.603], [6.64, 1.864, 7.278], [7.368, 5.939, 6.209], [10.434, 5.308, 12.314], [1.076, 1.259, 13.108], [8.84, 3.288, 12.222], [9.555, 0.307, 11.292], [9.496, 8.738, 6.536], [3.752, 9.564, 5.881], [1.523, 3.654, 6.837], [4.045, 1.203, 12.134], [0.58, 2.146, 9.548], [4.546, 4.102, 10.359], [0.493, 5.216, 5.141], [7.925, 6.266, 12.417], [6.892, 3.44, 7.001], [0.89, 2.883, 12.833], [9.544, 8.254, 8.097], [1.056, 6.641, 5.766], [9.54, 6.919, 10.457], [9.573, 9.443, 10.435], [0.461, 0.981, 10.63], [3.296, 7.754, 7.745], [2.926, 1.389, 6.62], [8.011, 1.134, 6.881], [10.175, 0.462, 12.811], [5.303, 3.803, 11.748], [10.473, 7.84, 5.584], [5.292, 7.533, 5.848], [9.605, 1.288, 6.853], [10.063, 10.273, 6.471], [5.285, 0.453, 9.53], [0.107, 3.94, 6.133], [7.954, 8.522, 5.994], [10.096, 2.412, 5.744], [6.389, 6.583, 12.062], [5.716, 0.512, 18.057], [7.984, 9.619, 16.226], [1.905, 4.039, 22.042], [8.625, 0.538, 23.424], [6.845, 2.189, 18.405], [4.624, 7.543, 21.848], [3.378, 0.54, 23.433], [6.039, 2.289, 22.323], [5.452, 7.485, 18.075], [9.872, 5.8, 16.584], [1.738, 1.998, 18.473], [9.876, 4.042, 21.838], [0.446, 2.414, 20.187], [9.875, 0.54, 21.842], [4.674, 2.293, 23.8], [5.761, 9.276, 20.057], [4.624, 0.543, 21.846], [0.792, 5.79, 22.324], [0.448, 0.463, 18.516], [8.607, 9.321, 19.865], [8.389, 5.686, 19.721], [9.873, 7.541, 21.838], [1.904, 7.542, 22.043], [9.998, 9.042, 14.997], [9.922, 2.292, 23.798], [7.482, 9.291, 23.847], [7.482, 5.786, 23.853], [7.136, 9.4, 18.319], [6.039, 9.29, 22.326], [3.183, 2.262, 20.06], [5.76, 4.068, 18.349], [2.232, 2.29, 23.859], [9.522, 7.502, 19.673], [9.528, 0.721, 19.722], [7.405, 2.817, 16.558], [2.233, 9.29, 23.858], [0.972, 2.29, 16.58], [3.377, 7.54, 23.435], [7.154, 0.54, 22.032], [4.624, 4.047, 21.848], [1.904, 0.54, 22.045], [3.279, 5.754, 19.802], [0.792, 2.289, 22.327], [5.699, 2.197, 20.152], [6.758, 5.965, 18.425], [2.766, 3.938, 18.139], [9.924, 9.286, 23.798], [8.628, 7.536, 23.425], [9.647, 4.105, 19.821], [7.481, 2.287, 23.847], [4.329, 0.546, 19.631], [4.342, 7.554, 19.739], [0.791, 9.289, 22.327], [1.69, 5.73, 18.417], [7.154, 4.04, 22.033], [1.363, 5.6, 16.333], [10.444, 4.372, 18.054], [8.016, 7.571, 18.176], [7.151, 7.538, 22.04], [3.377, 4.04, 23.434], [9.923, 5.787, 23.795], [8.627, 4.037, 23.423], [0.521, 5.8, 20.188], [8.377, 2.583, 19.695], [4.674, 5.79, 23.81], [6.652, 2.928, 11.48], [2.231, 5.79, 23.854], [4.247, 3.958, 19.733], [0.751, 8.858, 20.093], [5.745, 5.929, 20.215], [4.676, 9.292, 23.804], [6.037, 5.787, 22.331], [10.484, 7.066, 17.948], [9.43, 6.735, 14.928], [9.989, 7.851, 12.938], [6.89, 4.068, 16.17], [3.138, 0.736, 18.055], [9.25, 9.879, 15.784], [1.999, 8.721, 19.549], [2.411, 7.743, 18.663], [7.72, 5.149, 16.696], [1.321, 1.07, 14.684], [3.117, 9.346, 20.095], [7.167, 1.138, 14.609], [0.498, 1.324, 15.774], [5.788, 4.168, 15.449], [9.784, 7.88, 14.306], [7.967, 2.545, 11.467], [8.156, 0.633, 18.269], [9.763, 0.691, 15.919], [3.156, 3.833, 15.454]]}, "structure_after_r2SCAN": {"cell_angstrom": [10.5, 10.5, 29.0], "elements": "Si Si O O Si O Si O Si Si O O O O O O Si O O Si O O Si O O O O O Si O O O O Si O O Si Si O O Si O Si Si O O Si Si O O O O O O Si O O O O O O O Si O O Si O Si Si O O Si O O O Hf Hf O Hf Hf O Hf Hf O O O O O O Hf O O O O O O O O O Hf Hf O O O Hf Hf O O O Hf O O O O Hf O Hf O O Hf Hf O Hf Hf Hf Hf O O O O O Hf O Hf O O O O O Hf O O O Hf O O O B O B B O O O O Ba B O B B O O Ba", "tags": "1010111100011110001000011011000000011001111000111010100111000110000100011122122211121221221112212221211211121222212111221211212111222211212111221111111111111111111", "positions_angstrom": [[10.425, 3.83, 11.779], [3.743, 7.962, 6.181], [7.964, 10.047, 12.288], [6.683, 7.696, 8.076], [9.521, 6.644, 12.083], [1.253, 7.903, 9.477], [6.423, 9.657, 11.962], [2.715, 5.625, 9.246], [7.82, 4.75, 7.234], [2.595, 2.684, 7.51], [5.491, 1.182, 6.347], [2.658, 0.828, 12.398], [5.561, 5.312, 12.549], [5.359, 0.211, 12.728], [6.084, 9.799, 10.372], [7.615, 5.301, 8.752], [2.109, 6.927, 8.49], [10.08, 1.79, 8.347], [6.23, 6.71, 10.492], [6.416, 6.373, 8.96], [4.412, 10.348, 8.309], [3.906, 3.559, 7.83], [4.159, 0.345, 6.773], [8.38, 1.492, 10.882], [6.101, 8.148, 12.55], [9.396, 4.462, 7.071], [4.539, 2.777, 12.673], [4.374, 1.244, 10.537], [6.806, 7.455, 6.464], [1.114, 6.364, 7.358], [6.284, 1.548, 8.844], [2.072, 2.208, 8.947], [2.573, 7.153, 5.329], [4.028, 4.717, 8.951], [5.128, 5.672, 8.298], [0.154, 3.617, 10.183], [10.146, 8.236, 9.6], [6.64, 1.864, 7.278], [7.368, 5.939, 6.209], [10.515, 5.372, 12.19], [1.165, 1.359, 12.883], [8.915, 3.359, 12.216], [9.417, 0.29, 11.414], [9.496, 8.738, 6.536], [3.752, 9.564, 5.881], [1.523, 3.654, 6.837], [4.189, 1.232, 12.125], [0.572, 2.159, 9.562], [4.512, 4.157, 10.392], [0.493, 5.216, 5.141], [7.988, 6.281, 12.484], [6.892, 3.44, 7.001], [1.002, 2.973, 12.625], [9.544, 8.254, 8.097], [1.056, 6.641, 5.766], [9.487, 7.079, 10.524], [9.707, 9.589, 10.345], [0.443, 1.13, 10.802], [3.296, 7.754, 7.745], [2.926, 1.389, 6.62], [8.011, 1.134, 6.881], [10.195, 0.528, 12.901], [5.357, 3.888, 11.735], [10.473, 7.84, 5.584], [5.292, 7.533, 5.848], [9.605, 1.288, 6.853], [10.063, 10.273, 6.471], [5.314, 0.445, 9.508], [0.107, 3.94, 6.133], [7.954, 8.522, 5.994], [10.096, 2.412, 5.744], [6.47, 6.619, 12.076], [6.752, 0.106, 18.237], [8.876, 9.298, 16.404], [2.941, 3.588, 22.207], [9.661, 0.087, 23.589], [7.897, 1.763, 18.608], [5.659, 7.093, 22.014], [4.414, 0.089, 23.598], [7.075, 1.838, 22.488], [6.448, 6.977, 18.228], [10.936, 5.433, 16.701], [2.786, 1.496, 18.617], [10.912, 3.591, 22.003], [1.504, 1.978, 20.331], [10.911, 0.09, 22.007], [5.71, 1.842, 23.965], [6.79, 8.82, 20.21], [5.66, 0.093, 22.011], [1.828, 5.339, 22.489], [1.458, 0.016, 18.673], [9.651, 8.871, 20.033], [9.43, 5.237, 19.87], [10.909, 7.09, 22.004], [2.94, 7.091, 22.209], [10.816, 8.82, 15.078], [10.958, 1.842, 23.963], [8.518, 8.84, 24.013], [8.518, 5.335, 24.018], [8.17, 8.987, 18.484], [7.075, 8.839, 22.491], [4.225, 1.799, 20.204], [6.787, 3.626, 18.467], [3.268, 1.839, 24.024], [10.55, 7.062, 19.835], [10.568, 0.284, 19.907], [8.601, 2.411, 16.814], [3.269, 8.84, 24.023], [2.159, 1.744, 16.67], [4.413, 7.089, 23.6], [8.19, 0.089, 22.197], [5.66, 3.596, 22.013], [2.94, 0.089, 22.21], [4.31, 5.285, 19.974], [1.827, 1.839, 22.492], [6.738, 1.779, 20.329], [7.802, 5.52, 18.575], [3.801, 3.486, 18.286], [10.959, 8.835, 23.963], [9.664, 7.086, 23.59], [10.709, 3.664, 19.969], [8.517, 1.837, 24.012], [5.373, 0.08, 19.808], [5.378, 7.083, 19.907], [1.826, 8.838, 22.492], [2.728, 5.285, 18.587], [8.19, 3.589, 22.198], [2.41, 5.186, 16.475], [11.465, 3.951, 18.17], [9.044, 7.142, 18.321], [8.187, 7.087, 22.205], [4.413, 3.589, 23.6], [10.959, 5.336, 23.96], [9.663, 3.586, 23.588], [1.565, 5.341, 20.342], [9.425, 2.156, 19.892], [5.71, 5.34, 23.975], [6.738, 3.156, 11.338], [3.267, 5.34, 24.02], [5.288, 3.497, 19.888], [1.788, 8.4, 20.257], [6.788, 5.47, 20.368], [5.712, 8.842, 23.969], [7.073, 5.337, 22.496], [11.529, 6.632, 18.117], [10.579, 6.453, 15.054], [10.076, 7.785, 13.086], [8.044, 3.591, 16.299], [4.165, 0.202, 18.244], [10.128, 9.619, 15.951], [3.04, 8.264, 19.727], [3.454, 7.283, 18.843], [8.738, 4.756, 16.786], [1.532, 1.392, 14.47], [4.152, 8.884, 20.284], [8.055, 0.959, 14.767], [1.29, 1.128, 15.811], [7.026, 3.489, 15.444], [10.475, 7.658, 14.427], [8.012, 2.672, 11.441], [9.182, 0.198, 18.49], [10.664, 0.388, 16.175], [4.122, 3.464, 15.621]]}, "run_times": ["melt and quench of 2 cells with the learned potential PET-MAD, 64 runs (163 atoms): 2,264 to 5,945 s each on 4 vCPUs (AMD EPYC, Intel Xeon).", "r²SCAN relaxation, 128 runs (163 atoms): 100 to 1,123 s each on 16 vCPUs (AMD EPYC, Intel Xeon).", "HSE06 single point, 4 runs (163 atoms): 363 to 443 s each on 16 vCPUs (AMD EPYC)."]}